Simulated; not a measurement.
{"property": "capture of carriers at a defect's level", "host": "monoclinic HfO₂", "formula": "HfO2", "space_group": "P2_1/c", "defect": "C on a site of O next to an interstitial Cu", "symbol": "C_O–Cu_i", "level": "(+2/+1)", "lies_on": "site 2 of O's 2 kinds (3 Hf at a mean 2.08 Å in the crystal)", "method": "Every value is calculated by DFT, and not measured, in our plane-wave PAW DFT code. Each is under its method's name: the screened hybrid HSE06; DD-r²SCAN, which is r²SCAN with a share of 1/ε∞ = 0.22 of unscreened exact exchange; the middle-range hybrid HISS; or plain r²SCAN, whose gap is too narrow. The cell has 144 sites, on r²SCAN's lattice, with one mean-value k-point and smooth cutoffs centred on 510 eV (HSE06 and HISS) and 540 eV (DD-r²SCAN and r²SCAN). Each charge's start came from a search of many sites, shapes and spins in r²SCAN and HSE06, on an earlier build. HSE06 relaxed those starts. To find two states that a downhill path joins, one charge's structure is then given the other charge and relaxed. Each method relaxed both states at those spins, and followed each along the line through the minima, with closed shells kept unpolarised. Lower electronic states were searched for at both minima's structures, and not at the other points. The points take a looser SCF tolerance than the default, which moved a test's energy by under 0.2 meV. Where the carrier leaves its orbital on the defect, the difference of the two curves is extended as a straight line. Levels have Kumagai and Oba's correction (Phys. Rev. B 89, 195205), and count from that method's own band edges. The ions beyond the cell are added, as a second vibration that a point charge displaces, to the relaxation energies, Huang–Rhys factors, light, barriers and cross-sections. Cross-sections follow Alkauskas, Yan and Van de Walle (Phys. Rev. B 90, 075202), on each method's anharmonic curves. All take HSE06's electron–phonon coupling with the bands within 26 meV of the edge, uncorrected for the cell's charge, and a point charge's Sommerfeld factor at HSE06's harmonic mean mass. That analysis is by our own code. There is no spin–orbit coupling, dispersion term, vibrational entropy or narrowing of the gap by vibrations.", "lab_check": {"result": "This kind missed most of the marks that were set before it was compared with measurements. Only its levels passed. The figures are HSE06's, mostly for Si, Ge and GaN, and no gate oxide or silicon nitride was checked.", "levels": "Passed in HSE06 and DD-r²SCAN, and missed in the other two. 55 of 57 were found, and missed by 0.13 eV on average (10% of the gap), and by up to 0.67. DD-r²SCAN's missed by 0.13, HISS's by 0.18 and r²SCAN's by 0.28. Differences within a host missed by 0.14 eV, which is 90% of their mean size, though those over 0.2 eV had the right sign in 93% of pairs. The only three in oxides (Ga₂O₃ and ZnO) were all about 0.4 eV too shallow (34 to 71% of their depth). HSE06's gaps of GaN and AlN are 8% too narrow, and the other hybrids' 5 to 16% too wide. Oxides' gaps may be further off.", "relaxation_energies": "Missed. 20 were too large by 0.17 eV on average (53% of the measured mean), as an offset and not a factor, and the other hybrids' were larger still. In GaN about 0.07 eV of that comes from how the measured ones are defined. Changes within a host were good to 28%, and those over 0.1 eV had the right sign in 96% of pairs. Ten phonon energies were 37% too low, largely as they leave out the ions beyond the cell.", "light": "Missed. All 16 energies were too low, by 0.45 eV on average (17%; DD-r²SCAN's missed by 12% and HISS's by 11%) and by up to 1.3 in ZnO, though changes over 0.2 eV within a host all had the right sign. Ten widths in GaN were within 11% on average, but their order was unreliable.", "cross_sections": "Missed badly. 30 of 44 got a value. The 16 that release under three times their relaxation energy were off by a median factor of 10, and by up to 10⁵. The other 14 were off by a median factor of about 6,000, and by up to 10¹⁰ or more, nearly all too low, as were all 7 at attractive centres.", "barriers": "Missed. The cross-sections' own had a value for only 11, which missed by 0.02 eV on average, or as much as their size. Of the 16 classical barriers on the curves, 8 were under 0.1 eV, and the rest were 0.12 to 2.3 eV. So a high barrier or a small cross-section here doesn't show that the real capture is slow."}, "known_error": "A random sample, of 69 levels of 25 defects, was repeated in HSE06 in a cell about twice as large, at one k-point. In gaps over 2 eV the levels moved by 0.3% of the gap on average, the relaxation energies by 1.5% of their mean and the barriers by 5% of theirs. In narrower gaps those were 1.3%, 7% and 27%, the last mostly in a few cases. Cross-sections typically moved under twofold, but at worst by over 10⁵ (in Ge). By the later, fuller set of those repeats, about one in nine distances between the minima, and one in seven Huang–Rhys factors, moved by 10% or more. Searching 26 crossings in all coordinates changed their barriers by about 20% of their mean, and lowered 5 by over 0.1 eV. In a small cell, VASP's HSE06 repeated 172 sums of the two relaxation energies to 0.3% of their mean in the wider gaps, and to 0.5% in the narrower. In one more it ended in another electronic state, and was 55% higher. A barrier that rests on an extended curve is rough. Searching 61 defects again, with three times the random moves, found a lower state at 7 of their 183 stable charges (4%).", "definitions": "Q is the mass-weighted distance along the straight line from the higher charge's minimum (x = 0) to the lower's (x = 1). A charge's relaxation energy is its energy at the other's structure above its own minimum. Its phonon energy is from the cell's curvature along Q about that minimum, and its Huang–Rhys factor counts the phonons in its relaxation. A barrier on the curves is the least classical energy at which the two states meet, with the carrier at its band's edge. Tunnelling or a crossing off the line can make a real activation energy far lower, and a repulsive centre's field adds to it. Marcus's is (released − λ)²/4λ, for the mean relaxation energy λ, where the two are within twofold. A capture is inverted if it releases more than the final charge's relaxation energy. Light's energies are vertical ones, between the level and that band's edge. They're given where they lie in the gap and both charges keep the carrier on the defect, and don't show that it glows. A width is at half height, for a Gaussian. It takes one vibration along the line for all those in the cell, and so is narrower than they would give wherever soft and stiff ones both take part. A cross-section is for direct capture by many phonons alone, into one final structure, and is the coefficient over √(3kT/m), with the density-of-states mass. It leaves out capture through excited or hydrogen-like states, other vibrations, Auger capture and light, so a real one can be far larger. The carrier is taken to be in its band, though many oxides trap holes by themselves. A host's atom between the sites, with an empty site beside it, has sometimes just swung aside by about 1 Å, with its bonds whole. A small v is a vacancy.", "notes_with_values_in_HSE06_unless_they_name_another_method": ["In this host HSE06 traps a hole with no defect, about 0.11 eV from its band's edge. So a defect binds one only by as much as its level is deeper than that.", "Some of these results are doubtful; see the notes after them."], "band_gap_eV": {"HSE06": 5.72, "DD-r²SCAN": 6.58, "HISS": 6.58, "r²SCAN": 4.59}, "level_above_valence_band_eV": {"HSE06": 4.74, "DD-r²SCAN": 5.19, "HISS": 5.48, "r²SCAN": 3.87}, "distance_between_the_minima_u½Å": {"HSE06": 5.34, "DD-r²SCAN": 5.33, "HISS": 5.27, "r²SCAN": 5.57}, "longest_move_of_an_atom_Å": {"HSE06": 0.67, "DD-r²SCAN": 0.67, "HISS": 0.67, "r²SCAN": 0.66}, "part_of_each_relaxation_energy_from_ions_beyond_the_cell_eV": 0.28, "states": [{"charge": 2, "net_spin_μB": 1, "structure_in_HSE06": "One C lies 0.90 Å from a 3-fold site of O, with 1 O at 1.44 Å, 1 Cu at 1.99 Å and 2 Hf at 2.22 to 2.23 Å. One Cu lies between the sites, with 1 C at 1.99 Å, 4 O at 2.04 to 2.54 Å and 3 Hf at 2.56 to 2.75 Å. Those two atoms are 1.99 Å apart.", "relaxation_energy_eV": {"HSE06": 1.46, "DD-r²SCAN": 1.53, "HISS": 1.65, "r²SCAN": 1.35}, "phonon_energy_meV": {"HSE06": 27, "DD-r²SCAN": 28, "HISS": 30, "r²SCAN": 26}, "Huang_Rhys_factor": {"HSE06": 46.0, "DD-r²SCAN": 47.0, "HISS": 50.0, "r²SCAN": 44.0}}, {"charge": 1, "net_spin_μB": 2, "structure_in_HSE06": "One C lies between the sites, with 1 O at 1.42 Å, 3 Hf at 2.28 to 2.53 Å and 1 Cu at 2.37 Å. One Cu lies between the sites, with 4 O at 2.01 to 2.54 Å, 1 C at 2.37 Å and 3 Hf at 2.49 to 2.74 Å. A 3-fold site of O is empty, 1.55 Å from the C and 1.38 Å from the Cu. Those two atoms are 2.37 Å apart.", "relaxation_is_a_rough_one_from_an_extended_curve_in": "HSE06, DD-r²SCAN, HISS and r²SCAN", "relaxation_energy_eV": {"HSE06": 1.08, "DD-r²SCAN": 1.19, "HISS": 1.19, "r²SCAN": 1.06}, "phonon_energy_meV": {"HSE06": 30, "DD-r²SCAN": 31, "HISS": 32, "r²SCAN": 27}, "Huang_Rhys_factor": {"HSE06": 30.0, "DD-r²SCAN": 32.0, "HISS": 31.0, "r²SCAN": 32.0}}], "electron_capture": {"reaction": "C_O–Cu_i(+2) + e⁻ → C_O–Cu_i(+1)", "centre": "attractive", "energy_released_eV": {"HSE06": 0.98, "DD-r²SCAN": 1.39, "HISS": 1.1, "r²SCAN": 0.72}, "barrier_rests_on_an_extended_curve_in": "HSE06, DD-r²SCAN, HISS and r²SCAN", "barrier_on_the_curves_eV": {"HSE06": 0.01, "DD-r²SCAN": 0.02, "HISS": 0.0, "r²SCAN": 0.05}, "Marcus's_barrier_eV": {"HSE06": 0.02, "DD-r²SCAN": 0.0, "HISS": 0.02, "r²SCAN": 0.05}, "absorbed_light_that_frees_the_carrier_eV": {"HSE06": 2.44, "DD-r²SCAN": 2.92, "HISS": 2.74, "r²SCAN": 2.07}, "doubts_on_the_cross_section": "A value over 2.7e-14 cm² passes what s-wave scattering allows at 300 K, so it only shows that the capture is very fast.", "direct_multiphonon_cross_section_at_300_K_cm²": {"HSE06": 4.5e-13, "DD-r²SCAN": 2.9e-13, "HISS": 4.4e-13, "r²SCAN": 1.1e-13}, "its_range_among_the_hybrids_in_decades": 0.2, "in_HSE06": {"coupling_eV_per_u½Å": 0.016, "coupling_taken_at": "C_O–Cu_i(+1)", "Sommerfeld_factor_at_300_K": 21.0, "coefficient_at_300_K_cm³_per_s": 4.3e-06, "cross_section_cm²": {"150 K": 1e-12, "450 K": 2.7e-13}, "its_activation_energy_near_300_K_eV": -0.03}}, "hole_capture": {"reaction": "C_O–Cu_i(+1) + h⁺ → C_O–Cu_i(+2)", "centre": "repulsive", "energy_released_eV": {"HSE06": 4.74, "DD-r²SCAN": 5.19, "HISS": 5.48, "r²SCAN": 3.87}, "barrier_on_the_curves_eV": {"HSE06": "over 2.5", "DD-r²SCAN": "over 2.5", "HISS": "over 2.5", "r²SCAN": "over 2.5"}, "Marcus's_barrier_eV": {"HSE06": 2.37, "DD-r²SCAN": "over 2.5", "HISS": "over 2.5", "r²SCAN": 1.47}, "emitted_light_eV": {"HSE06": 3.28, "DD-r²SCAN": 3.66, "HISS": 3.83, "r²SCAN": 2.51}, "its_width_at_0_K_eV": {"HSE06": 0.44, "DD-r²SCAN": 0.45, "HISS": 0.46, "r²SCAN": 0.43}, "doubts_on_the_cross_section": "In HSE06 the capture releases over three times its relaxation energy, where one vibration gives far too little, and other routes usually take over.", "direct_multiphonon_cross_section_at_300_K_cm²": {"HSE06": "under 1e-24", "DD-r²SCAN": "under 1e-24", "HISS": "under 1e-24", "r²SCAN": "under 1e-24"}, "in_HSE06": {"coupling_eV_per_u½Å": 0.014, "coupling_taken_at": "C_O–Cu_i(+1)", "Sommerfeld_factor_at_300_K": 0.0014}}, "agreement_between_methods": {"the_level_lies": {"in the gap's upper half": "HSE06, DD-r²SCAN, HISS and r²SCAN"}, "the_lower_barrier_on_the_curves_is": {"the electron's": "HSE06, DD-r²SCAN, HISS and r²SCAN"}, "the_electron's_capture_is": {"not inverted": "HSE06, HISS and r²SCAN", "inverted": "DD-r²SCAN"}, "the_hole's_capture_is": {"inverted": "HSE06, DD-r²SCAN, HISS and r²SCAN"}, "range_of_λ_among_the_hybrids_as_percent_of_its_mean": 11}, "atoms_in_HSE06": {"orbital_that_takes_the_carrier": "By Löwdin's projections at x = 0.5 and one k-point, which can make like atoms differ, it has 19% on Hf1 (mostly d), 16% on Hf4 (mostly d), 14% on Cu1 (mostly s), 9% on C1 (mostly p), 6% on Hf5 (mostly d) and 6% on Hf2 (mostly d), and 4% on the half of the atoms that is furthest from the defect.", "bonds_and_near_distances_that_change_most_Å_from_+2_to_+1": ["Hf5–C1 3.015 → 2.295", "Hf4–C1 3.028 → 3.553", "O3–Cu1 2.056 → 2.536", "C1–Cu1 1.994 → 2.368", "Hf2–C1 2.232 → 2.529", "Hf2–Cu1 2.750 → 2.511"], "columns": "atom | place at x = 0, in Å from the defect's middle | move to x = 1, in Å | moments at x = 0 and 1, in μB | Bader charges likewise", "nearest_atoms": ["C1 | -0.39 0.61 0.68 | -0.21 0.12 0.62 | 0.49 0.66 | -0.49 -0.38", "Cu1 | 0.39 -0.61 -0.68 | 0.10 0.13 0.27 | 0.11 0.19 | 0.55 0.12", "O1 | -0.60 0.03 1.98 | -0.10 -0.28 0.34 | 0.09 0.13 | -1.27 -1.28", "O2 | 0.12 -2.04 0.75 | 0.03 -0.01 0.04 | 0.04 0.01 | -1.34 -1.35", "O3 | 0.08 -0.29 -2.69 | 0.03 0.06 -0.21 | 0.01 0.05 | -1.35 -1.36", "O4 | 2.40 0.10 -1.12 | 0.00 -0.01 -0.01 | 0.01 0.02 | -1.39 -1.39", "Hf1 | -1.84 -1.05 0.50 | 0.08 0.01 0.00 | 0.04 0.27 | 2.58 2.52", "Hf2 | 1.44 1.78 0.17 | -0.07 0.02 -0.03 | 0.04 0.13 | 2.66 2.61", "O5 | 0.63 -2.86 -1.85 | -0.02 0.00 0.00 | 0.00 0.01 | -1.36 -1.36", "Hf3 | 1.90 -1.41 -2.65 | -0.08 0.02 0.02 | 0.00 0.02 | 2.73 2.73", "O6 | 2.10 0.20 1.48 | -0.04 -0.02 -0.01 | 0.02 0.03 | -1.39 -1.40", "Hf4 | -1.17 1.30 -2.16 | 0.06 -0.08 -0.02 | 0.01 0.14 | 2.74 2.66", "Hf5 | -2.02 1.31 3.12 | 0.06 0.02 -0.07 | 0.02 0.08 | 2.79 2.68"]}, "curves_in_HSE06": {"columns": "x | Q in u½Å | the cell's energy in eV above its own minimum, of C_O–Cu_i(+2) | of C_O–Cu_i(+1). Brackets mark a point that the curve leaves out, as one charge's electrons are changing their state there or before it, and a dash one that wasn't obtained.", "points": ["-0.84 | -4.51 | 2.641 | –", "-0.65 | -3.47 | 1.433 | –", "-0.45 | -2.40 | 0.630 | –", "-0.25 | -1.32 | 0.176 | (0.935)", "0.00 | 0.00 | 0.000 | (0.742)", "0.17 | 0.89 | 0.066 | 0.621", "0.33 | 1.78 | 0.239 | 0.509", "0.50 | 2.67 | 0.466 | 0.392", "0.67 | 3.56 | 0.669 | 0.233", "0.83 | 4.45 | 0.877 | 0.072", "1.00 | 5.34 | 1.174 | 0.000", "1.24 | 6.64 | 1.919 | 0.232", "1.38 | 7.37 | 2.588 | 0.636", "1.54 | 8.20 | 3.676 | 1.442", "1.68 | 8.98 | 5.127 | 2.649"]}, "host_crystal": {"primitive_cell_Å": ["5.1136 0.0000 -0.0068", "0.0000 5.1816 0.0000", "-0.8647 0.0000 5.2237"], "supercell_matrix": [[-1, 2, -1], [1, 2, 1], [2, -1, -1]], "nearest_image_Å": 12.4, "means_over_directions_in_r²SCAN": {"optical_permittivity": 4.55, "static_permittivity": 17.6, "mean_longitudinal_optical_phonon_meV": 83}, "masses_of_one_band_and_valley_in_HSE06": {"electron": {"density_of_states": 1.6, "harmonic_mean": 1.3}, "hole": {"density_of_states": 3.1, "harmonic_mean": 2.7}}}, "notes_on_the_results": {"notes_with_values_in_HSE06_unless_they_name_another_method": ["This C_O–Cu_i(+1) lies 1.97 eV above the lowest that was found at that charge, and so is metastable. The level between the two charges' lowest states is at 2.76 eV from the valence band's edge.", "In C_O–Cu_i(+1), C has left its site.", "C_O–Cu_i(+1) is never the lowest charge (a negative U), by at least 0.23 eV: +2 and 0 are equal at 2.53 eV from the valence band's edge, though their lowest states and its own aren't all on one kind of site.", "In HSE06, DD-r²SCAN, HISS and r²SCAN an atom moves by over 0.6 Å, so one straight vibration describes the change only roughly."]}, "run_times": ["HSE06 relaxation and search for lower electronic states in our DFT code, 4 runs (145 atoms): 36 to 96 s each on one H100.", "HSE06 in our DFT code: both charges' relaxations, the points of both curves, and the searches for lower electronic states (145 atoms): 455 s on one H100.", "HSE06 relaxation of the perfect supercell, and band edges in the primitive cell, in our DFT code (144 atoms): 19 s on one H200.", "HSE06 electron–phonon couplings with the band edges in our DFT code (145 atoms): 214 s on one H100.", "DD-r²SCAN in our DFT code: both charges' relaxations, the points of both curves, and the searches for lower electronic states (145 atoms): 485 s on one H100.", "DD-r²SCAN relaxation of the perfect supercell, and band edges in the primitive cell, in our DFT code (144 atoms): 17 s on one H200.", "HISS in our DFT code: both charges' relaxations, the points of both curves, and the searches for lower electronic states (145 atoms): 503 s on one H100.", "HISS relaxation of the perfect supercell, and band edges in the primitive cell, in our DFT code (144 atoms): 49 s on one H200.", "r²SCAN in our DFT code: both charges' relaxations, the points of both curves, and the searches for lower electronic states (145 atoms): 2,075 s on 32 vCPUs (AMD EPYC 9755).", "r²SCAN relaxation of the perfect supercell, and band edges in the primitive cell, in our DFT code (144 atoms): 20 s on 32 vCPUs (AMD EPYC)."]}